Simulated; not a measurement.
{"formula": "Ge(SeO3)2", "space_group": "P2_1/c", "property": "shifts of the vibrations at Γ with pressure", "method": {"name": "harmonic modes at Γ, from force constants by perturbation theory in r²SCAN, in cells with 2% less and more volume, with the shape and atoms relaxed", "program": "The DFT code, with our own scripts for the modes and their slopes", "known_error": "In our tests on 14 insulators without moments, half of 62 measured slopes, all under 10 cm⁻¹ per GPa, were met within 0.4, and nine in ten within 1.1."}, "notes": ["A Grüneisen parameter is −d ln ν/d ln V, and a slope is that times the frequency over the bulk modulus, both at zero pressure and 0 K.", "In our tests, two codes' Grüneisen parameters differed by up to 0.15 for lines above 170 cm⁻¹, and mostly by up to 0.4 for those from 90 to 150, and none under 90 was compared. For a line near 90 cm⁻¹ that pressure softens fast, they were −5.9 and −4.4.", "Polar modes are taken at their transverse frequencies.", "The cell's angles change too, so the axes' changes needn't add up to the volume's.", "The remaining notes are on the crystal's structure and ground state.", "The gap in r²SCAN is typically 20 to 30% too narrow, by our tests."], "values": {"highest_mode_slope_cm-1_per_GPa": -1.3, "highest_mode_gruneisen_parameter": -0.06, "least_gruneisen_parameter_of_modes_from_50_cm-1": -0.4, "modes": [{"frequency_cm-1": 79, "symmetry": "Ag", "allowed_in": "Raman", "gruneisen_parameter": 1.3, "slope_cm-1_per_GPa": 2.6, "kinetic_energy_and_motion": "Se 61%, O 39%"}, {"frequency_cm-1": 92, "symmetry": "Au", "allowed_in": "infrared", "gruneisen_parameter": 0.4, "slope_cm-1_per_GPa": 0.9, "kinetic_energy_and_motion": "Se 48%, O 27%, Ge 25%"}, {"frequency_cm-1": 130, "symmetry": "Ag", "allowed_in": "Raman", "gruneisen_parameter": 1.3, "slope_cm-1_per_GPa": 4.5, "kinetic_energy_and_motion": "Se 69%, O 31%"}, {"frequency_cm-1": 132, "symmetry": "Bg", "allowed_in": "Raman", "gruneisen_parameter": 1.5, "slope_cm-1_per_GPa": 5.1, "kinetic_energy_and_motion": "Se 64%, O 36%"}, {"frequency_cm-1": 145, "symmetry": "Au", "allowed_in": "infrared", "gruneisen_parameter": 0.8, "slope_cm-1_per_GPa": 2.9, "kinetic_energy_and_motion": "Se 63%, O 22%"}, {"frequency_cm-1": 151, "symmetry": "Bu", "allowed_in": "infrared", "gruneisen_parameter": 0.4, "slope_cm-1_per_GPa": 1.5, "kinetic_energy_and_motion": "Se 67%, O 25%"}, {"frequency_cm-1": 159, "symmetry": "Bg", "allowed_in": "Raman", "gruneisen_parameter": 0.8, "slope_cm-1_per_GPa": 3.1, "kinetic_energy_and_motion": "O 56%, Se 44%"}, {"frequency_cm-1": 163, "symmetry": "Bu", "allowed_in": "infrared", "gruneisen_parameter": -0.4, "slope_cm-1_per_GPa": -1.8, "kinetic_energy_and_motion": "Ge 45%, O 44%"}, {"frequency_cm-1": 173, "symmetry": "Bg", "allowed_in": "Raman", "gruneisen_parameter": 0.42, "slope_cm-1_per_GPa": 1.9, "kinetic_energy_and_motion": "Se 77%, O 23%"}, {"frequency_cm-1": 177, "symmetry": "Ag", "allowed_in": "Raman", "gruneisen_parameter": 1.13, "slope_cm-1_per_GPa": 5.2, "kinetic_energy_and_motion": "O 64%, Se 36%"}, {"frequency_cm-1": 208, "symmetry": "Au", "allowed_in": "infrared", "gruneisen_parameter": 0.48, "slope_cm-1_per_GPa": 2.6, "kinetic_energy_and_motion": "O 50%, Se 28%, Ge 21%"}, {"frequency_cm-1": 216, "symmetry": "Bg", "allowed_in": "Raman", "gruneisen_parameter": 1.11, "slope_cm-1_per_GPa": 6.2, "kinetic_energy_and_motion": "O 66%, Se 34%"}, {"frequency_cm-1": 217, "symmetry": "Ag", "allowed_in": "Raman", "gruneisen_parameter": 0.54, "slope_cm-1_per_GPa": 3.0, "kinetic_energy_and_motion": "Se 57%, O 43%"}, {"frequency_cm-1": 228, "symmetry": "Au", "allowed_in": "infrared", "gruneisen_parameter": 0.54, "slope_cm-1_per_GPa": 3.2, "kinetic_energy_and_motion": "Ge 45%, O 43%"}, {"frequency_cm-1": 237, "symmetry": "Bu", "allowed_in": "infrared", "gruneisen_parameter": 0.92, "slope_cm-1_per_GPa": 5.7, "kinetic_energy_and_motion": "O 70%, Se 18%"}, {"frequency_cm-1": 241, "symmetry": "Bu", "allowed_in": "infrared", "gruneisen_parameter": 0.61, "slope_cm-1_per_GPa": 3.8, "kinetic_energy_and_motion": "O 81%"}, {"frequency_cm-1": 252, "symmetry": "Au", "allowed_in": "infrared", "gruneisen_parameter": 0.08, "slope_cm-1_per_GPa": 0.5, "kinetic_energy_and_motion": "O 40%, Ge 35%, Se 26%"}, {"frequency_cm-1": 261, "symmetry": "Bg", "allowed_in": "Raman", "gruneisen_parameter": 0.81, "slope_cm-1_per_GPa": 5.5, "kinetic_energy_and_motion": "O 86%"}, {"frequency_cm-1": 276, "symmetry": "Au", "allowed_in": "infrared", "gruneisen_parameter": 0.73, "slope_cm-1_per_GPa": 5.2, "kinetic_energy_and_motion": "O 56%, Ge 38%"}, {"frequency_cm-1": 286, "symmetry": "Au", "allowed_in": "infrared", "gruneisen_parameter": 0.63, "slope_cm-1_per_GPa": 4.7, "kinetic_energy_and_motion": "O 74%, Ge 23%"}, {"frequency_cm-1": 297, "symmetry": "Bu", "allowed_in": "infrared", "gruneisen_parameter": 0.51, "slope_cm-1_per_GPa": 3.9, "kinetic_energy_and_motion": "Ge 56%, O 27%, Se 16%"}, {"frequency_cm-1": 298, "symmetry": "Bu", "allowed_in": "infrared", "gruneisen_parameter": 0.65, "slope_cm-1_per_GPa": 5.0, "kinetic_energy_and_motion": "Ge 50%, O 49%"}, {"frequency_cm-1": 306, "symmetry": "Ag", "allowed_in": "Raman", "gruneisen_parameter": 0.58, "slope_cm-1_per_GPa": 4.6, "kinetic_energy_and_motion": "O 91%"}, {"frequency_cm-1": 328, "symmetry": "Bu", "allowed_in": "infrared", "gruneisen_parameter": 0.14, "slope_cm-1_per_GPa": 1.1, "kinetic_energy_and_motion": "O 45%, Ge 33%, Se 21%"}, {"frequency_cm-1": 344, "symmetry": "Ag", "allowed_in": "Raman", "gruneisen_parameter": 0.35, "slope_cm-1_per_GPa": 3.1, "kinetic_energy_and_motion": "O 93%"}, {"frequency_cm-1": 352, "symmetry": "Au", "allowed_in": "infrared", "gruneisen_parameter": 0.35, "slope_cm-1_per_GPa": 3.2, "kinetic_energy_and_motion": "O 62%, Ge 31%"}, {"frequency_cm-1": 382, "symmetry": "Bg", "allowed_in": "Raman", "gruneisen_parameter": 0.44, "slope_cm-1_per_GPa": 4.3, "kinetic_energy_and_motion": "O 97%"}, {"frequency_cm-1": 462, "symmetry": "Ag", "allowed_in": "Raman", "gruneisen_parameter": 0.68, "slope_cm-1_per_GPa": 8.2, "kinetic_energy_and_motion": "O 96%"}, {"frequency_cm-1": 469, "symmetry": "Bg", "allowed_in": "Raman", "gruneisen_parameter": 0.75, "slope_cm-1_per_GPa": 9.1, "kinetic_energy_and_motion": "O 84%, Se 16%"}, {"frequency_cm-1": 475, "symmetry": "Ag", "allowed_in": "Raman", "gruneisen_parameter": 0.34, "slope_cm-1_per_GPa": 4.2, "kinetic_energy_and_motion": "O 92%"}, {"frequency_cm-1": 486, "symmetry": "Bg", "allowed_in": "Raman", "gruneisen_parameter": 0.51, "slope_cm-1_per_GPa": 6.4, "kinetic_energy_and_motion": "O 98%"}, {"frequency_cm-1": 507, "symmetry": "Au", "allowed_in": "infrared", "gruneisen_parameter": 0.82, "slope_cm-1_per_GPa": 10.7, "kinetic_energy_and_motion": "O 76%, Ge 18%"}, {"frequency_cm-1": 512, "symmetry": "Bu", "allowed_in": "infrared", "gruneisen_parameter": 0.7, "slope_cm-1_per_GPa": 9.3, "kinetic_energy_and_motion": "O 80%"}, {"frequency_cm-1": 517, "symmetry": "Bu", "allowed_in": "infrared", "gruneisen_parameter": 0.67, "slope_cm-1_per_GPa": 9.0, "kinetic_energy_and_motion": "O 78%"}, {"frequency_cm-1": 535, "symmetry": "Au", "allowed_in": "infrared", "gruneisen_parameter": 0.62, "slope_cm-1_per_GPa": 8.6, "kinetic_energy_and_motion": "O 82%"}, {"frequency_cm-1": 552, "symmetry": "Ag", "allowed_in": "Raman", "gruneisen_parameter": 0.53, "slope_cm-1_per_GPa": 7.6, "kinetic_energy_and_motion": "O 82%, Se 18%"}, {"frequency_cm-1": 583, "symmetry": "Au", "allowed_in": "infrared", "gruneisen_parameter": 0.54, "slope_cm-1_per_GPa": 8.2, "kinetic_energy_and_motion": "O 73%"}, {"frequency_cm-1": 589, "symmetry": "Bg", "allowed_in": "Raman", "gruneisen_parameter": 0.49, "slope_cm-1_per_GPa": 7.5, "kinetic_energy_and_motion": "O 88%"}, {"frequency_cm-1": 594, "symmetry": "Bu", "allowed_in": "infrared", "gruneisen_parameter": 0.5, "slope_cm-1_per_GPa": 7.8, "kinetic_energy_and_motion": "O 72%"}, {"frequency_cm-1": 655, "symmetry": "Ag", "allowed_in": "Raman", "gruneisen_parameter": 0.25, "slope_cm-1_per_GPa": 4.3, "kinetic_energy_and_motion": "O 87%; stretches Se–O"}, {"frequency_cm-1": 661, "symmetry": "Bg", "allowed_in": "Raman", "gruneisen_parameter": 0.31, "slope_cm-1_per_GPa": 5.3, "kinetic_energy_and_motion": "O 85%, Se 15%; stretches Se–O"}, {"frequency_cm-1": 677, "symmetry": "Ag", "allowed_in": "Raman", "gruneisen_parameter": 0.4, "slope_cm-1_per_GPa": 7.0, "kinetic_energy_and_motion": "O 86%; stretches Se–O"}, {"frequency_cm-1": 685, "symmetry": "Bu", "allowed_in": "infrared", "gruneisen_parameter": 0.05, "slope_cm-1_per_GPa": 0.9, "kinetic_energy_and_motion": "O 88%; stretches Se–O"}, {"frequency_cm-1": 694, "symmetry": "Au", "allowed_in": "infrared", "gruneisen_parameter": 0.07, "slope_cm-1_per_GPa": 1.3, "kinetic_energy_and_motion": "O 86%; stretches Se–O"}, {"frequency_cm-1": 728, "symmetry": "Bu", "allowed_in": "infrared", "gruneisen_parameter": 0.22, "slope_cm-1_per_GPa": 4.2, "kinetic_energy_and_motion": "O 88%; stretches Se–O"}, {"frequency_cm-1": 729, "symmetry": "Au", "allowed_in": "infrared", "gruneisen_parameter": 0.25, "slope_cm-1_per_GPa": 4.8, "kinetic_energy_and_motion": "O 89%; stretches Se–O"}, {"frequency_cm-1": 811, "symmetry": "Bg", "allowed_in": "Raman", "gruneisen_parameter": 0.09, "slope_cm-1_per_GPa": 2.0, "kinetic_energy_and_motion": "O 89%; stretches Se–O"}, {"frequency_cm-1": 842, "symmetry": "Bu", "allowed_in": "infrared", "gruneisen_parameter": 0.01, "slope_cm-1_per_GPa": 0.1, "kinetic_energy_and_motion": "O 92%; stretches Se–O"}, {"frequency_cm-1": 844, "symmetry": "Bg", "allowed_in": "Raman", "gruneisen_parameter": -0.03, "slope_cm-1_per_GPa": -0.6, "kinetic_energy_and_motion": "O 91%; stretches Se–O"}, {"frequency_cm-1": 850, "symmetry": "Au", "allowed_in": "infrared", "gruneisen_parameter": 0.05, "slope_cm-1_per_GPa": 1.2, "kinetic_energy_and_motion": "O 92%; stretches Se–O"}, {"frequency_cm-1": 856, "symmetry": "Ag", "allowed_in": "Raman", "gruneisen_parameter": -0.06, "slope_cm-1_per_GPa": -1.3, "kinetic_energy_and_motion": "O 94%; stretches Se–O"}], "bulk_modulus_GPa": 39, "percent_change_of_axes_for_1_percent_of_volume": {"a": 0.07, "b": 0.73, "c": 0.2}}, "structure": {"cell": {"a": 5.067, "b": 6.879, "c": 8.83, "beta": 124.1}, "sites": [["Ge", "2a", 0, 0, 0], ["Se", "4e", 0.3106, 0.1727, 0.7964], ["O", "4e", 0.1951, 0.0891, 0.242], ["O", "4e", 0.2882, 0.7128, 0.5872], ["O", "4e", 0.2839, 0.1604, 0.9828]], "relaxed_in": "r²SCAN", "starting_structure": "a calculated one from the Materials Project"}, "ground_state": {"method": "r²SCAN", "program": "dft", "energy_above_hull_meV_per_atom": 0, "magnetic_order": "none"}, "notes_on_the_results": {"notes": ["A separate calculation of its harmonic spectrum, by frozen waves, found no imaginary mode at its own wavevectors."]}, "run_times": {"this_property": ["r²SCAN relaxation in a fixed cell, 7 runs (18 atoms, 144 k-points): from 13 s (2 steps) to 30 s (7 steps) on 16 vCPUs (AMD EPYC), summing to 2.2 min.", "r²SCAN DFPT Γ-point phonons with their ground state, 3 runs (18 atoms, 40 k-points): 31 to 37 s each on 16 vCPUs (AMD EPYC), summing to 1.7 min.", "Together these used 62 vCPU-minutes."]}}